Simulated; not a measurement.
{"formula": "SnSiSe3", "space_group": "P-31m", "property": "relaxed structure and formation energy", "method": {"name": "r²SCAN+rVV10", "program": "dft", "known_error": "On layered crystals in our tests, it missed measured formation enthalpies by 0.08 eV per atom and volumes by 1.9% on average. Its competing phases and elements may have used any of our builds. Put on one zero, their energies agreed within 0.13 meV per atom in nine of ten, but about one magnetic run in fifty ended in another state."}, "notes": ["A learned potential took the relaxation's first steps, and DFT finished it. No distortion of lower symmetry was looked for, except any that an order of spins or orbitals brings, so the crystal may be unstable against one.", "The values with spin–orbit coupling rest on a further run, with no atom moved. All the others leave it out.", "The hull is built from a list of measured and predicted phases of these elements, in the same method. Most of those were relaxed by a learned potential and then loosely by DFT, which in a few left the potential's cell as it was.", "The states at the Fermi level are averaged over about 0.1 eV.", "The formation energy is relative to grey Sn, diamond Si and trigonal Se.", "Our list of phases has no other structure of this formula, so none was compared."], "structure": {"cell": {"a": 6.608, "c": 6.759}, "sites": [["Sn", "2c", "1/3", "2/3", 0], ["Si", "2e", 0, 0, 0.1704], ["Se", "6k", 0.3285, 0, 0.2726]], "relaxed_in": "r²SCAN+rVV10", "before_relaxation": {"source": "a calculated one from the Alexandria database", "space_group": "P-31m", "cell": {"a": 6.709, "c": 7.157}, "sites": [["Sn", "2c", "1/3", "2/3", 0], ["Si", "2e", 0, 0, 0.1616], ["Se", "6k", 0.3262, 0, 0.2595]]}}, "values": {"formation_energy_eV_per_atom": -0.445, "energy_above_hull_meV_per_atom": 49, "cohesive_energy_eV_per_atom": 3.72, "band_gap_eV": 0.0, "states_at_fermi_level_per_eV_per_atom": 0.38, "unenhanced_sommerfeld_coefficient_mJ_per_K2_per_mol_of_atoms": 0.9, "density_g_per_cm3": 4.99, "volume_Å3_per_atom": 25.56, "magnetic_order": "none", "formation_energy_with_spin_orbit_eV_per_atom": -0.44, "band_gap_with_spin_orbit_eV": 0.0, "states_at_fermi_level_with_spin_orbit_per_eV_per_atom": 0.38, "dimensions_of_bonding": 2, "is_polar": false, "nearest_neighbours_Å": {"Si–Se": 2.28, "Sn–Se": 2.88}, "neighbours": {"Sn": "6 Se at 2.88 Å [SnSe₆ octahedron, angles 84 to 97°]", "Si": "3 Se at 2.28 Å and 1 Si at 2.30 Å [SiSe₃, with angles of 111°]", "Se": "1 Si at 2.28 Å and 2 Sn at 2.88 Å"}, "shortest_distances_of_other_pairs_Å": {"Sn–Sn": 3.81, "Sn–Si": 3.98}, "lowest_mixture_of_other_formulas": [{"formula": "SiSe2", "space_group": "P2_1/c", "share_of_atoms": 0.6, "formation_energy_eV_per_atom": -0.504, "structure_is_by_analogy": true}, {"formula": "SnSe", "space_group": "Pnma", "share_of_atoms": 0.4, "formation_energy_eV_per_atom": -0.478, "structure_is_from": "the Materials Project"}], "energy_above_that_mixture_meV_per_atom": 49}, "notes_on_the_results": {"notes": ["Through its 6 Se, Sn shares edges with 3 Sn, and corners with 6 Si. Through its 3 Se, Si shares corners with 6 Sn.", "The strongest bonds, judged by their lengths, form layers, and the shortest contact between those is Se–Se at 3.76 Å.", "The SiSe₂ in the mixture lies 15 meV per atom below a measured form, which is in space group Ibam (COD 2107125).", "No lower state came from starting with parallel or opposed spins."]}, "run_times": {"relaxation_and_ground_state": ["The learned potential PET-MAD, first guess at the structure, which DFT may not use (10 atoms): 13 s on 4 vCPUs (AMD EPYC).", "r²SCAN+rVV10 single point, 6 runs (10 atoms): from 10 s (150 k-points, light settings) to 23 s (150 k-points, spin-polarised, light settings) on 4 vCPUs (AMD EPYC), summing to 93 s.", "r²SCAN+rVV10 single point, 4 runs (20 atoms, spin-polarised, light settings): from 8 s (75 k-points) to 21 s (96 k-points) on 16 vCPUs (AMD EPYC), summing to 54 s.", "r²SCAN+rVV10 relaxation, 2 runs (10 atoms): 13 s (8×8×8 k-mesh, 3 steps) and 16 s (192 k-points, 8 steps) on 16 vCPUs (AMD EPYC).", "r²SCAN+rVV10 single point with band energies (10 atoms, 6×6×6 k-mesh, bands at 116 k-points): 12 s on 16 vCPUs (AMD EPYC).", "r²SCAN+rVV10 single point with density of states (10 atoms, 81 k-points, 648-point k-mesh for the density of states): 8 s on 16 vCPUs (AMD EPYC).", "r²SCAN+rVV10+SOC single point with density of states (10 atoms, 81 k-points, 648-point k-mesh for the density of states): 21 s on 16 vCPUs (AMD EPYC).", "Together these used 40 vCPU-minutes."]}}